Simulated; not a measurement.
{"material": "amorphous C₅₆B₃₅H₉ at 2.450 g/cm³", "nominal_atomic_percent": {"B": 35.0, "C": 56.0, "H": 9.0}, "how_its_cells_were_made": "Learned potentials (NEPs) cooled 6 melts of about 107 atoms (starting temperature 3300 to 4000 K) at 8.6 to 34 K/ps, at the stated density. Of several coolings of each, the amorphous one of lowest energy was annealed by the learned potential PET-MAD. The amorphous ones were 5 from NEP89. VASP, in r²SCAN+rVV10 without spin, then relaxed each glass's atoms at 0 K. Springs hindered gas molecules from forming while it was hot. The density is an input. So fast a quench leaves far more dangling bonds than a real film has, and the composition may really crystallise or unmix.", "remarks": ["Some of these results are doubtful; see the notes after them."], "cell": "Number 5 of 5. One cell's values scatter about the glass's.", "atoms_in_the_cell": {"B": 37, "C": 59, "H": 9}, "structure": {"method": "A learned potential's quench, last relaxed in r²SCAN+rVV10 by our DFT code.", "cubic_cell_side_angstrom": 9.116, "positions_angstrom": {"B": [[1.04, 0.53, 4.5], [2.53, 1.2, 3.85], [1.41, 1.42, 6.76], [6.98, 3.21, 0.79], [7.37, 5.75, 8.78], [3.75, 7.29, 7.33], [1.5, 8.55, 5.89], [1.28, 2.7, 0.24], [0.52, 7.35, 6.84], [3.84, 7.41, 1.86], [8.86, 6.33, 4.08], [3.69, 5.32, 2.97], [6.39, 2.64, 7.49], [5.95, 5.59, 7.17], [3.12, 3.38, 7.18], [7.6, 7.02, 1.95], [6.83, 0.25, 2.04], [4.66, 3.82, 8.56], [6.96, 0.51, 0.37], [5.57, 8.13, 8.44], [4.28, 1.95, 3.11], [1.65, 6.78, 5.64], [8.43, 1.99, 8.33], [1.93, 5.22, 3.4], [0.58, 4.17, 6.26], [4.71, 1.49, 7.9], [0.96, 5.18, 0.55], [5.08, 4.27, 5.44], [2.45, 5.32, 1.58], [3.19, 2.06, 0.72], [1.23, 8.05, 4.2], [1.05, 0.58, 0.08], [0.01, 6.44, 0.07], [7.03, 5.29, 3.5], [5.8, 7.09, 3.46], [1.85, 5.84, 7.12], [8.72, 0.91, 2.67]], "C": [[7.18, 8.35, 7.18], [1.18, 6.87, 8.21], [3.96, 8.86, 4.33], [6.48, 6.25, 4.61], [0.95, 3.3, 4.95], [5.92, 4.1, 7.79], [3.24, 8.78, 7.68], [4.84, 4.81, 0.7], [3.59, 2.88, 2.08], [1.52, 3.69, 3.77], [7.77, 7.02, 5.01], [7.1, 2.02, 8.88], [3.03, 6.58, 6.21], [1.28, 6.5, 4.15], [3.49, 0.81, 5.32], [1.44, 2.14, 1.62], [7.66, 8.35, 4.24], [3.13, 6.58, 0.72], [6.9, 0.27, 4.97], [2.35, 8.88, 9.01], [6.56, 0.25, 6.35], [4.23, 7.5, 4.34], [4.0, 8.91, 1.82], [7.34, 1.58, 2.89], [5.83, 3.49, 4.35], [6.86, 2.88, 2.27], [4.6, 1.86, 5.59], [0.68, 1.87, 5.42], [3.94, 3.26, 5.88], [0.76, 0.8, 1.62], [8.23, 5.84, 2.74], [7.76, 7.12, 0.41], [6.86, 8.07, 2.87], [6.58, 3.9, 3.32], [4.99, 6.65, 8.09], [6.42, 4.52, 0.15], [4.37, 6.69, 3.04], [6.57, 1.3, 4.11], [1.83, 4.26, 7.4], [4.46, 0.15, 8.54], [8.96, 8.85, 3.66], [3.79, 0.45, 3.11], [5.69, 1.51, 6.68], [5.36, 2.12, 4.3], [2.6, 0.4, 6.51], [2.25, 7.46, 9.0], [3.91, 4.34, 1.83], [3.5, 0.46, 0.62], [2.17, 2.59, 2.9], [1.35, 4.08, 8.77], [8.02, 7.2, 6.53], [4.23, 6.59, 5.46], [7.67, 5.78, 7.22], [4.37, 6.03, 0.12], [3.76, 2.61, 8.44], [7.15, 8.32, 8.69], [8.3, 4.65, 6.46], [0.69, 1.6, 8.13], [5.44, 5.79, 5.6]], "H": [[5.12, 8.9, 1.69], [1.44, 0.07, 2.08], [3.15, 4.93, 4.03], [7.65, 4.26, 5.68], [8.72, 1.84, 5.62], [5.8, 2.62, 1.94], [0.06, 8.21, 2.8], [3.21, 3.37, 5.06], [8.79, 5.1, 2.18]]}}, "density": {"method": "It's an input.", "g_per_cm3": 2.45}, "pressure": {"method": "The static pressure at that density, in r²SCAN+rVV10 by our DFT code.", "known_error": "It was within 1.5 GPa of VASP's in 19 films. It depends on the quench, and isn't a prediction of a deposited film's stress.", "gpa": 5.5}, "thermal_conductivity": {"method": "Calculated by the harmonic theory of Allen and Feldman, in r²SCAN+rVV10 without spin, by our plane-wave PAW DFT code. That relaxed the cell's atoms again at its volume, to 0.003 eV/Å, and found its force constants by perturbation theory, at 500 eV and the k-point (¼, ¼, ¼). They were interpolated to 4×4×4 wavevectors, with the long-ranged forces of the Born charges. A mode's diffusivity sums its couplings to the others by the heat flux, and we gave that sum's delta function a Gaussian's standard deviation of 2.5 meV, which is four spacings of the lower half of the modes. The modes have Bose–Einstein statistics, and the structure is frozen at every temperature. Anharmonicity, the long free paths of sound waves, any electrons' heat and a film's interfaces are left out.", "known_error": "It failed its check, and can read far too low. For 17 films of silicon nitride, silicon and carbon at room temperature, it gave a median 0.7 of the measured value, and 0.4 to 1.0 for eight in ten. It told them apart no better than one constant does. Hydrogenated silicon came out at a third of the measured value, and a bulk diamond-like carbon at under a tenth. Three carbon films read 0.8 to 1.5 at room temperature, and 0.4 to 0.9 at 100 K.", "cautions": ["Some of these results are doubtful; see the notes after them."], "at_300_k_w_per_m_k": 1.81, "along_x_y_and_z_at_300_k_w_per_m_k": [1.43, 1.99, 2.0], "by_temperature_w_per_m_k": {"100 K": 0.469, "150 K": 0.855, "200 K": 1.22, "250 K": 1.54, "300 K": 1.81, "400 K": 2.18, "500 K": 2.43, "600 K": 2.58}, "notes_on_the_results": {"cautions": ["In this cell, halving or doubling the Gaussian changes the value at 100 K by 29%."]}}, "dielectric_response": {"method": "Perturbation theory in r²SCAN+rVV10 by our DFT code, on a shifted 2×2×2 mesh, with the ions' part from the harmonic modes at Γ. One soft mode can dominate that part in a cell.", "known_error": "These weren't checked against measurements, and defect levels in a quenched cell's gap can inflate them. In 16 cells the electronic constant was a median 7% above that of a method in VASP, and the static one 11%. In this cell, the program warned that the k-points may be too few for this response.", "electronic_dielectric_constant": 13.3, "static_dielectric_constant": 18.3, "mean_born_charges_e": {"B": 1.28, "C": -0.8, "H": -0.03}}, "notes_on_the_results": {"remarks": ["1 of the 6 melts ended with crystallites or stacked layers, and is left out."]}, "run_times": ["r²SCAN+rVV10 relaxation, perturbation theory with a field and Allen–Feldman sums in our DFT code (105 atoms): 430 s on 16 vCPUs (AMD EPYC)."]}